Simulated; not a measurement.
{"formula": "YP5", "space_group": "P2_1/m", "property": "electric field gradients and quadrupole couplings", "method": {"name": "r²SCAN", "program": "dft", "known_error": "In our tests on 74 crystals, 83 quadrupole couplings of various elements lay typically 10% from the measured ones, and within 25% four times in five, though small ones can be far off."}, "notes": ["The gradients are for atoms at rest. Vzz is the tensor's principal value of largest size. A site's number counts its element's sites in the structure's order."], "caution": "The crystal's structure or ground state is in some doubt; see the notes after the results.", "values": {"sites": {"Y": {"Vzz_1e21_V_per_m2": 5.4, "asymmetry": 0.32}, "P1": {"Vzz_1e21_V_per_m2": -10.9, "asymmetry": 0.47, "Vzz_axis": "along c"}, "P2": {"Vzz_1e21_V_per_m2": -10.3, "asymmetry": 0.74, "Vzz_axis": "at 89° to its shortest bond (to P)"}, "P3": {"Vzz_1e21_V_per_m2": -7.94, "asymmetry": 0.12, "Vzz_axis": "at 59° to its shortest bond (to P)"}}}, "structure": {"cell": {"a": 4.97, "b": 9.419, "c": 5.367, "beta": 102.24}, "sites": [["Y", "2e", 0.0031, 0.25, 0.3476], ["P", "2e", 0.2811, 0.25, 0.8938], ["P", "4f", 0.288, 0.5287, 0.4035], ["P", "4f", 0.3846, 0.5919, 0.0456]], "relaxed_in": "r²SCAN", "starting_structure": "a calculated one from the Materials Project"}, "ground_state": {"method": "r²SCAN", "program": "dft", "energy_above_hull_meV_per_atom": 0, "magnetic_order": "none"}, "notes_on_the_results": {"notes": ["By Löwdin's projections, P1's p orbital along the axis of Vzz holds 1.55 electrons, and the two across it 1.04 each on average; P2's p orbital along the axis of Vzz holds 1.54 electrons, and the two across it 1.04 each on average; P3's p orbital along the axis of Vzz holds 1.36 electrons, and the two across it 1.00 each on average. These counts move charge from anions to cations, so they compare only between sites with like neighbours, and to about 0.03 electron. They can explain a change of tens of percent in a gradient, but no smaller one.", "The remaining notes are on the crystal's structure and ground state.", "In r²SCAN, a gap as narrow as this crystal's is often half the real one, or less."]}, "run_times": {"this_property": ["r²SCAN single point with electric field gradients (12 atoms, 168 k-points): 8 s on 4 vCPUs (AMD EPYC).", "r²SCAN single point (12 atoms, 168 k-points): 23 s on 4 vCPUs (AMD EPYC).", "Together these used 2.1 vCPU-minutes."]}}